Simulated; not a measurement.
{"formula": "CaB5O7F3", "space_group": "Cmc2_1", "property": "Seebeck coefficient against doping and temperature", "of": {"carriers": "electrons"}, "method": {"name": "Boltzmann equation at a constant relaxation time, on HSE06's bands with spin–orbit coupling, as our own script fitted them to its levels and r²SCAN's", "program": "The DFT code and BoltzTraP2 26.3.1", "known_error": "In our only tests with gaps over 1 eV in r²SCAN, on three oxides and TiCoSb, whose gaps reach 2.2 eV, it fell short of all 14 measured coefficients, typically by a third."}, "notes": ["BoltzTraP2 interpolated the bands from 107 k-points that symmetry leaves distinct, and misses further points near the edges by about 1 meV.", "Each mass is that of one parabolic band with as many electrons and the same conductivity or Seebeck coefficient.", "The values without an axis are for grains of all orientations side by side.", "While one sign of carrier conducts, the coefficient depends on how the relaxation time changes with energy, and not on its length. The second set of values has scattering in proportion to the density of states, which in doped crystals missed measurements by more, nearly always falling short, and sometimes had the wrong sign.", "The highest power factor is sought among the dopings of 10¹⁷ to 10²¹ per cm³ that give the coefficient the carriers' own sign, and leave the Fermi level within 0.5 eV of the gap.", "Doping only moves the Fermi level in the static crystal's bands, which is crude at 10²¹ per cm³. Phonon drag and polarons are left out, and whether the crystal can be so doped or so heated isn't calculated.", "The remaining notes are on the crystal's structure and ground state.", "The gap in r²SCAN is typically 20 to 30% too narrow, by our tests."], "caution": "Some of these results are doubtful; see the notes after them.", "structure": {"cell": {"a": 9.895, "b": 8.38, "c": 7.947}, "sites": [["Ca", "4a", 0, 0.2393, 0], ["B", "4a", 0, 0.1726, 0.3772], ["B", "8b", 0.1338, 0.3618, 0.5769], ["B", "8b", 0.2362, 0.2328, 0.3245], ["O", "4a", 0, 0.3119, 0.4978], ["O", "8b", 0.1158, 0.1748, 0.2691], ["O", "8b", 0.1441, 0.2936, 0.7436], ["O", "8b", 0.2449, 0.3172, 0.4703], ["F", "4a", 0, 0.0317, 0.4782], ["F", "8b", 0.1304, 0.4685, 0.0884]], "relaxed_in": "r²SCAN", "starting_structure": "a calculated one from the Open Quantum Materials Database"}, "values": {"net_doping_per_cm3": [1e+18, 1e+19, 1e+20, 1e+21], "seebeck_coefficient_microvolt_per_K": {"300 K": [-433, -240, -81, null], "600 K": [-521, -324, -144, null], "900 K": [-575, -378, -190, null]}, "seebeck_coefficient_with_scattering_by_density_of_states_microvolt_per_K": {"300 K": [-386, -198, -55, null], "600 K": [-474, -279, -104, null], "900 K": [-525, -329, -145, null]}, "seebeck_coefficient_by_axis_microvolt_per_K": {"a": {"300 K": [-436, -243, -79, null], "600 K": [-521, -324, -142, null], "900 K": [-576, -379, -192, null]}, "b": {"300 K": [-433, -240, -81, null], "600 K": [-522, -325, -144, null], "900 K": [-575, -378, -191, null]}, "c": {"300 K": [-431, -238, -82, null], "600 K": [-521, -324, -144, null], "900 K": [-573, -376, -188, null]}}, "conductivity_over_relaxation_time_1e18_per_ohm_m_s": {"300 K": [0.045, 0.45, 4.5, null], "600 K": [0.044, 0.44, 4.3, null], "900 K": [0.043, 0.43, 4.2, null]}, "conductivity_over_relaxation_time_by_axis_1e18_per_ohm_m_s": {"a": {"300 K": [0.04, 0.4, 4.0, null], "600 K": [0.039, 0.39, 3.8, null], "900 K": [0.038, 0.38, 3.7, null]}, "b": {"300 K": [0.051, 0.51, 5.1, null], "600 K": [0.05, 0.5, 4.9, null], "900 K": [0.049, 0.49, 4.8, null]}, "c": {"300 K": [0.045, 0.44, 4.3, null], "600 K": [0.043, 0.43, 4.2, null], "900 K": [0.042, 0.42, 4.1, null]}}, "fermi_level_above_the_conduction_band_bottom_eV": {"300 K": [-0.06, 0.0, 0.12, null], "600 K": [-0.18, -0.06, 0.1, null], "900 K": [-0.33, -0.14, 0.07, null]}, "conductivity_mass_in_electron_masses": {"300 K": [0.62, 0.62, 0.63, null], "600 K": [0.64, 0.64, 0.65, null], "900 K": [0.65, 0.65, 0.67, null]}, "seebeck_mass_in_electron_masses": {"300 K": [0.63, 0.63, 0.61, null], "600 K": [0.62, 0.62, 0.62, null], "900 K": [0.63, 0.63, 0.63, null]}, "highest_power_factor_over_relaxation_time_1e10_W_per_m_K2_s": {"300 K": 3.4, "600 K": 8.9, "900 K": 17}, "doping_at_that_power_factor_per_cm3": {"300 K": 4e+19, "600 K": 1e+20, "900 K": 3e+20}, "seebeck_coefficient_at_that_power_factor_microvolt_per_K": {"300 K": -137, "600 K": -136, "900 K": -121}, "gap_of_these_bands_eV": 8.78}, "ground_state": {"method": "r²SCAN", "program": "dft", "energy_above_hull_meV_per_atom": 0, "magnetic_order": "none"}, "notes_on_the_results": {"notes": ["The bands are r²SCAN's, corrected by a fit to HSE06's own levels at 38 k-points. Near the edges the fit misses a point that is left out of it by about 6 meV, on average.", "The bands have a gap of 8.78 eV, against a gap of 7.56 eV in r²SCAN with spin–orbit coupling.", "Within 0.3 eV of their bottom, the conduction bands have minima at Γ (one valley).", "A null Seebeck coefficient at one doping is where the Fermi level would lie over 0.5 eV beyond the gap, which wasn't calculated."]}, "run_times": {"this_property": ["r²SCAN+SOC single point with band energies, 6 runs (32 atoms, 32 k-points): from 30 s (bands at 8 k-points) to 1.8 min (bands at 44 k-points) on 16 vCPUs (Intel Xeon), summing to 6.3 min.", "Gaussian-process model of a hybrid's correction to the bands, 3 runs: 2 to 3 s each on 4 vCPUs (AMD EPYC), summing to 7 s.", "HSE06+SOC single point with band energies, 5 runs (32 atoms, 3×3×3 k-mesh, bands at 6 k-points, light settings): 2.8 to 3.6 min each on 32 vCPUs (Intel Xeon), summing to 17 min.", "BoltzTraP2, band interpolation and Boltzmann transport (32 atoms, 32 bands, 107 irreducible k-points): 6 s on 4 vCPUs (AMD EPYC).", "BoltzTraP2, band interpolation and search for valleys (32 atoms, 32 bands, 107 irreducible k-points): 3 s on 4 vCPUs (AMD EPYC).", "Together these used 11 vCPU-hours."]}}